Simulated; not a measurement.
{"formula": "ScHf2Pd9", "space_group": "P4/mmm", "property": "relaxed structure and formation energy", "method": {"name": "r²SCAN", "program": "dft", "known_error": "On alloys and other crystals with few anions or none in our tests, it missed measured formation enthalpies by 0.05 eV per atom and volumes by 1.5% on average. Its competing phases and elements may have used any of our builds. Put on one zero, their energies agreed within 0.13 meV per atom in nine of ten, but about one magnetic run in fifty ended in another state."}, "notes": ["A learned potential took the relaxation's first steps, and DFT finished it. No distortion of lower symmetry was looked for, except any that an order of spins or orbitals brings, so the crystal may be unstable against one.", "The values with spin–orbit coupling rest on a further run, with no atom moved. All the others leave it out.", "The hull is built from a list of measured and predicted phases of these elements, in the same method. Most of those were relaxed by a learned potential and then loosely by DFT, which in a few left the potential's cell as it was.", "In our tests the cohesive energies of 22 transition metals missed by 0.4 eV per atom on average, and a compound carries its elements' errors in proportion.", "The states at the Fermi level are averaged over about 0.1 eV.", "A label such as Pd1 counts that element's sites, in the structure's order.", "The formation energy is relative to hcp Sc (ferromagnetic in r²SCAN, unlike the real metal; the moments lower that metal by about 40 meV per Sc atom), hcp Hf and fcc Pd (ferromagnetic in r²SCAN, unlike the real metal; the moments lower that metal by about 10 meV per Pd atom).", "Our list of phases has no other structure of this formula, so none was compared."], "values": {"formation_energy_eV_per_atom": -0.899, "energy_above_hull_meV_per_atom": 0, "cohesive_energy_eV_per_atom": 5.37, "band_gap_eV": 0.0, "states_at_fermi_level_per_eV_per_atom": 0.12, "unenhanced_sommerfeld_coefficient_mJ_per_K2_per_mol_of_atoms": 0.29, "density_g_per_cm3": 11.96, "volume_Å3_per_atom": 15.73, "magnetic_order": "none", "formation_energy_with_spin_orbit_eV_per_atom": -0.897, "band_gap_with_spin_orbit_eV": 0.0, "states_at_fermi_level_with_spin_orbit_per_eV_per_atom": 0.13, "dimensions_of_bonding": 3, "is_polar": false, "nearest_neighbours_Å": {"Hf–Pd": 2.77, "Pd–Pd": 2.8, "Sc–Pd": 2.81}, "neighbours": {"Sc": "12 Pd (4 at 2.81 and 8 at 2.83 Å) [cuboctahedron]", "Hf": "12 Pd (4 at 2.77, 4 at 2.81 and 4 at 2.84 Å) [cuboctahedron]", "Pd1": "4 Sc at 2.81 Å and 8 Pd at 2.83 Å [cuboctahedron]", "Pd2": "8 Pd (4 at 2.80 and 4 at 2.81 Å) and 4 Hf at 2.84 Å [cuboctahedron]", "Pd3": "8 Pd (4 at 2.80 and 4 at 2.81 Å) and 4 Hf at 2.81 Å [cuboctahedron]", "Pd4": "2 Hf at 2.77 Å, 8 Pd (6 at 2.81 and 2 at 2.83 Å) and 2 Sc at 2.83 Å [cuboctahedron]"}, "shortest_distances_of_other_pairs_Å": {"Sc–Hf": 3.95, "Sc–Sc": 3.98, "Hf–Hf": 3.98}, "lowest_mixture_of_other_formulas": [{"formula": "ScHf3Pd12", "space_group": "P4/mmm", "share_of_atoms": 0.667, "formation_energy_eV_per_atom": -0.898, "structure_is_from": "Alexandria"}, {"formula": "ScHfPd6", "space_group": "P4/mmm", "share_of_atoms": 0.333, "formation_energy_eV_per_atom": -0.896, "structure_is_from": "Alexandria"}], "energy_above_that_mixture_meV_per_atom": -2}, "structure": {"cell": {"a": 3.977, "c": 11.935}, "sites": [["Sc", "1a", 0, 0, 0], ["Hf", "2g", 0, 0, 0.3306], ["Pd", "1c", 0.5, 0.5, 0], ["Pd", "2e", 0, 0.5, 0.5], ["Pd", "2h", 0.5, 0.5, 0.3346], ["Pd", "4i", 0, 0.5, 0.1685]], "relaxed_in": "r²SCAN", "before_relaxation": {"source": "a calculated one from the Alexandria database", "space_group": "P4/mmm", "cell": {"a": 4.008, "c": 12.029}, "sites": [["Sc", "1a", 0, 0, 0], ["Hf", "2g", 0, 0, 0.3306], ["Pd", "1c", 0.5, 0.5, 0], ["Pd", "2e", 0, 0.5, 0.5], ["Pd", "2h", 0.5, 0.5, 0.3346], ["Pd", "4i", 0, 0.5, 0.1687]]}}, "notes_on_the_results": {"notes": ["The relaxed crystal is itself among the listed phases, one from Alexandria.", "No lower state came from starting with parallel spins."]}, "run_times": {"relaxation_and_ground_state": ["The learned potential PET-MAD, first guess at the structure, which DFT may not use (12 atoms): 13 s on 4 vCPUs (AMD EPYC).", "r²SCAN single point, 5 runs (12 atoms): from 14 s (243 k-points, light settings) to 29 s (486 k-points) on 4 vCPUs (AMD EPYC), summing to 1.7 min.", "r²SCAN relaxation, 2 runs (12 atoms, 4 steps): 10 s (196 k-points) and 14 s (486 k-points) on 16 vCPUs (AMD EPYC).", "r²SCAN single point with band energies (12 atoms, 256 k-points, bands at 126 k-points): 12 s on 16 vCPUs (AMD EPYC).", "r²SCAN single point with density of states (12 atoms, 150 k-points, 1,200-point k-mesh for the density of states): 13 s on 16 vCPUs (AMD EPYC).", "r²SCAN+SOC single point with density of states (12 atoms, 150 k-points, 1,200-point k-mesh for the density of states): 46 s on 16 vCPUs (AMD EPYC).", "Together these used 33 vCPU-minutes."]}}